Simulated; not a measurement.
{"formula": "Ba6MgIn3", "space_group": "P2_1/m", "property": "Bader charges", "method": {"name": "r²SCAN, with Bader's analysis of the density", "program": "our DFT code", "known_error": "In our tests on over 100 crystals, our DFT code's and VASP's mean charges of an element differed by 0.01 e in the median, and by about 0.3 e at most, in perchlorates, where our DFT code's match a calculation with all the electrons."}, "notes": ["Sites are numbered by element in the order of the structure's list, and are given only where an element's atoms differ by 0.05 e or more.", "A Bader charge is not an oxidation state: in a salt it's usually smaller, and in an alloy it also counts how the atoms share the space.", "Our own script averages the atoms' charges, and gives any maximum of the density on a bond between two like atoms of a non-metal or metalloid to those atoms.", "Electrons between the atoms, as in an electride, count as an atom's unless the density has a maximum there."], "structure": {"cell": {"a": 10.925, "b": 5.953, "c": 13.564, "beta": 106.95}, "sites": [["Ba", "2e", 0.0292, 0.25, 0.4169], ["Ba", "2e", 0.2315, 0.25, 0.9995], ["Ba", "2e", 0.3698, 0.25, 0.3435], ["Ba", "2e", 0.3908, 0.25, 0.6222], ["Ba", "2e", 0.6773, 0.25, 0.1978], ["Ba", "2e", 0.8558, 0.25, 0.8195], ["Mg", "2e", 0.5322, 0.25, 0.9083], ["In", "2e", 0.1257, 0.25, 0.7279], ["In", "2e", 0.7166, 0.25, 0.523], ["In", "2e", 0.9675, 0.25, 0.1349]], "relaxed_in": "r²SCAN", "starting_structure": "a calculated one from the Alexandria database"}, "values": {"mean_charges_e": {"Ba": 0.95, "Mg": -1.08, "In": -1.55}, "charges_of_unlike_sites_e": {"Ba1": 1.07, "Ba2": 1.02, "Ba3": 0.82, "Ba4": 0.85, "Ba5": 0.96, "Ba6": 1.01, "In1": -1.25, "In2": -1.92, "In3": -1.47}, "mean_basin_volumes_Å3": {"Ba": 35.3, "Mg": 52.9, "In": 52.4}}, "ground_state": {"method": "r²SCAN", "program": "our DFT code", "energy_above_hull_meV_per_atom": 68, "magnetic_order": "none"}, "run_times": {"this_property": ["Our DFT code, r²SCAN single point with Bader charges (20 atoms, 120 k-points): 40 s on 16 vCPUs (AMD EPYC)."]}}